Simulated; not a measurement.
{"formula": "LiTiO(PO4)", "space_group": "Pnma", "property": "quasiparticle band gap", "method": {"name": "G₀W₀ from r²SCAN with the DFT code's correction for the incomplete basis, without phonons or spin–orbit coupling", "program": "The DFT code, with the basis correction from", "known_error": "In our tests on 28 compounds of Ti, V or Cr, G₀W₀ from r²SCAN with the basis correction and the self-energy's diagonal alone missed 9 measured band gaps by 0.3 eV on average (by 6% in the median) and by 0.9 at worst, and was too wide in 7 and too narrow in 2. It lay from 0.27 eV below to 2.61 eV above the 19 measured optical gaps, which excitons can lower, and differed from them by 32% in the median. Spin–orbit coupling was included in 24 of those tests."}, "notes": ["Excitons absorb light below this gap: by some tens of meV in a covalent semiconductor, by up to several tenths of an eV in an oxide, and by 1 to 4 eV where molecular ions or separate groups, such as NO₂⁻ or VO₄³⁻, hold them.", "Coordinates of k are in the reciprocal axes of the conventional cell."], "caution": "Some of these results are doubtful; see the notes after them.", "values": {"band_gap_eV": 5.85, "gap_type": "indirect, but nearly direct", "valence_top_at": "zone-boundary point k = (0, 0, 0.5)", "conduction_bottom_at": "Γ", "least_direct_gap_eV": 5.9, "least_direct_gap_at": "zone-boundary point k = (0, 0, 0.5)", "numerical_error_eV": 0.25, "quasiparticle_weight_at_valence_top": 0.77, "quasiparticle_weight_at_conduction_bottom": 0.74, "gap_between_the_same_states_in_r²SCAN_eV": 3.66, "gap_between_the_same_states_with_bare_exchange_eV": null}, "structure": {"cell": {"a": 7.377, "b": 6.385, "c": 7.244}, "sites": [["Li", "4a", 0, 0, 0], ["Ti", "4c", 0.1654, 0.25, 0.2796], ["P", "4c", 0.374, 0.25, 0.8714], ["O", "4c", 0.0489, 0.25, 0.5141], ["O", "4c", 0.206, 0.25, 0.9984], ["O", "4c", 0.3889, 0.25, 0.3456], ["O", "8d", 0.1282, 0.5563, 0.2464]], "relaxed_in": "r²SCAN", "starting_structure": "a measured one from the Crystallography Open Database"}, "ground_state": {"method": "r²SCAN", "program": "dft", "energy_above_hull_meV_per_atom": 0, "band_gap_eV": 3.66, "magnetic_order": "none"}, "notes_on_the_results": {"notes": ["Other k-points, in another valley or along a flat band, lie so near an edge in energy that whether the gap is direct is too close to tell. Taken at face value, the conduction band is 0.01 eV higher at a point near k = (0, 0.2, 0.25) than at Γ.", "On 27 k-points, with the screening and the empty bands cut off at 100 eV, G₀W₀'s gap is an unconverged 5.92 eV between the final edge states. Extrapolating the mesh, from 12 and 27 points, changes that by −0.01 eV. The DFT code's own correction for the incomplete basis, taken from two further runs on that finer mesh, one without it and one with it and with the program's own choice of bands and screening cutoff, changes it by −0.06 eV. An edge lies between the mesh's points, where the correction is interpolated. The numerical error is about ±0.25 eV, mostly from the basis. The basis's share of that error isn't measured for this crystal, but is taken as 40% of the correction, and at least 0.25 eV.", "An edge lies at a k-point that only the coarser mesh has, so the gap with bare exchange isn't given.", "The compact d levels of Ti converge very slowly with the basis in GW, so where they form a band edge, the gap rests on the DFT code's correction for that basis, and may be off by a few tenths of an eV. Its accuracy isn't established for Ti, where the error may be larger.", "As is usual, this G₀W₀ takes only the self-energy's diagonal, and linearises the quasiparticle equation. The weights Z are from the runs without the basis correction.", "The DFT code gives the quasiparticle levels and their correction for the basis, and our own scripts extrapolate them in k-points and interpolate them onto a denser mesh of k-points."]}, "run_times": {"this_property": ["G₀W₀@r²SCAN quasiparticle energies with their ground state, 2 runs (32 atoms, 875 bands, 100 eV screening cutoff): 24 s (12 k-points) and 34 s (3×3×3 k-mesh) on 16 vCPUs (AMD EPYC).", "r²SCAN single point with band energies (32 atoms, 36 k-points, bands at 10 k-points): 27 s on 4 vCPUs (Intel Xeon).", "G₀W₀@r²SCAN quasiparticle energies without the basis correction, with their ground state (32 atoms, 3×3×3 k-mesh, 875 bands, 100 eV screening cutoff): 1.8 min on 4 vCPUs (Intel Xeon).", "G₀W₀@r²SCAN quasiparticle energies with the basis correction, with their ground state (32 atoms, 3×3×3 k-mesh, 577 bands, 100 eV screening cutoff): 2.5 min on 4 vCPUs (Intel Xeon).", "Together these used 34 vCPU-minutes."]}}